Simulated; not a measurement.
{"layers_of": "NH3", "formula": "H3N", "series": "Only the coverage changes.", "face": "Ni₂Al₃(10-11)", "about": "Part of a network of reactions for the thermal atomic layer deposition of Ni2Al3 on itself. The slab was cut from the crystal at rev-vdW-DF2's lattice (a = 4.023, c = 4.895 Å), and is 8.5 Å thick, with its lowest 56% of atoms held and Al outermost. In rev-vdW-DF2 it had the lowest surface energy of 27 endings of 9 low-index faces that aren't polar, each in its smallest cell, at chemical potentials midway between those of the film's equilibria with its two neighbouring solids. In rev-vdW-DF2's tests of this slab with Cl, CO and an adatom, a finer k-mesh than the energies' moved an energy of adsorption by up to 0.01 eV (0.9%), a wider cell (where the site was the same) by 0.01 eV (0.9%), and more held layers by 0.04 eV (2.9%), where the percentages are of those energies' mean size.", "method": "Plane-wave PAW DFT in our DFT code. rev-vdW-DF2 made the structures and vibrations, from starts that learned potentials proposed, and r²SCAN+rVV10, optB88-vdW and RPBE are single points on those structures. optB88-vdW is close kin to rev-vdW-DF2, so their agreement shows little. RPBE has no dispersion, so it binds large fragments too weakly, to the slab and to each other. A star marks what is adsorbed. Energies are electronic, with no zero-point energy unless they say so. PET-MAD ran with D3 dispersion. The slab is Al60Ni30, with its lowest 50 atoms held, in a cell of 1.21 nm² by 25 Å, with a dipole correction. Its k-mesh is 2×2 shifted for structures and 3×3 for energies, which are extrapolated from a Gaussian smearing of 0.2 eV. Each energy had a search for lower electronic states. rev-vdW-DF2's also tested for a magnet, and the other methods have spin only where it found one. Each layer is the lowest that was found with every copy whole and touching the slab, and with no atom of the slab over about 1.8 Å from its site. It has to repeat with the cell, so an order that doesn't fit is missed. Copies may not come within bonding distance, of about 1.25 single bonds, except by metal, Si or B atoms, or as bare P. Nothing here tests a layer against breaking up, or against a compound of the film.", "known_errors": ["Against 9 binding energies of H, O and small molecules on Ru, Rh and Ir, derived from measurements, the mean absolute error was 0.33 eV (29% of the mean size) in rev-vdW-DF2, 0.49 (43%) in r²SCAN+rVV10, 0.33 (29%) in optB88-vdW and 0.29 (25%) in RPBE. In rev-vdW-DF2, all of them were too strong. RPBE's error is mostly that of NH₃ and two alkanes, which it binds too weakly or not at all. In rev-vdW-DF2, 7 differences between them of over 0.2 eV (0.61 on average) were 25% off, and 100% had the right sign. So rev-vdW-DF2 missed our pass mark (0.2 eV and 25%, with differences under 50% off and 85% right in sign). Trends between faces are barely tested. No measured case had a halogen, a precursor or a large ligand, or was on Mo or a compound.", "Against the 7 densest layers seen in vacuum on Ru and Rh, the mean absolute error was 0.10 of a layer (17% of the mean size) in rev-vdW-DF2, 0.14 (23%) in r²SCAN+rVV10, 0.10 (17%) in optB88-vdW and 0.08 (14%) in RPBE. Ours end where one more molecule binds by under 30 kT, partly at assumed temperatures, and Cl's and Br's were 56% and 31% too dense in rev-vdW-DF2, though slow sticking may limit the measured ones. Against 2 measured falls of binding with coverage on Ru, the mean absolute error was 0.18 eV (41% of the mean size) in rev-vdW-DF2, 0.15 (34%) in r²SCAN+rVV10, 0.18 (40%) in optB88-vdW and 0.07 (16%) in RPBE. So rev-vdW-DF2 met our pass mark (20% in the layers, and 0.2 eV and 50% in the falls). No measured case was of a large ligand, or on Mo or a compound.", "For 42 random fragments and faces, a search twice as long from another seed differed by 0.010 eV a copy on average over 216 counts (4% of their mean change with coverage), and 0.24 at worst, where no atom of the slab had moved by over 0.8 Å. Where one had, it was 0.037 eV a copy on average over 69 counts (11% of their mean change with coverage), and 0.23 at worst.", "In 54 random cases with no spin in the narrower cells, VASP's r²SCAN+rVV10 gave the changes in a copy's mean energy with coverage within 0.011 eV of this program's on average (2.4% of their mean size), and 0.05 eV at worst."], "search": "At each count the learned potential PET-MAD began 64 to 96 relaxations, of ordered and random arrangements and of changes to the lowest. Another learned potential also ranked the lowest, with short anneals. DFT relaxed up to 4 of each count, and a lower one may exist.", "reaction": "NH3(g) → NH3*", "how_to_read": "A further copy's energy is the mean for those added since the row before. Structures have z from the clean slab's highest atom, and leave out H. Distances between copies leave out H. Only the last listed copy vibrates, with everything else still, and it needn't be a typical one.", "clean_face_in_rev-vdW-DF2": {"sides_Å": [[11.72, 0.0], [-5.55, 10.32]], "repeats_of_its_smallest_cell": 5, "work_function_eV": 3.87, "highest_atoms_Å": "Ni -1.27 9.65 -1.27; Ni 0.83 1.39 -1.27; Ni 2.19 7.58 -1.27; Ni 5.64 5.52 -1.28; Ni 9.09 3.45 -1.27; Ni 6.43 2.92 -1.21; Ni 2.98 4.98 -1.21; Ni 9.88 0.86 -1.21; Ni -3.93 9.11 -1.21; Ni -0.48 7.05 -1.21; Al 5.34 1.11 0.00; Al 1.90 3.17 0.00; Al 3.25 9.36 0.00; Al 6.70 7.30 0.00; Al -1.56 5.23 0.00; Al 7.98 1.59 -0.06; Al 4.53 3.67 -0.06; Al 5.88 9.85 -0.06; Al -2.38 7.78 -0.06; Al 1.07 5.72 -0.06; Al 0.63 8.89 -0.01; Al 2.72 0.63 0.00; Al 4.08 6.82 0.00; Al 7.53 4.76 -0.01; Al -0.73 2.70 -0.01"}, "layers": [{"copies": 1, "per_nm²": 0.8, "each_further_copy_eV": {"rev-vdW-DF2": -1.12, "r²SCAN+rVV10": -1.23, "optB88-vdW": -1.12, "RPBE": -0.77, "range": "0.46 eV, 43% of their mean size (0.11 eV without RPBE)", "signs": "agree"}, "in_rev-vdW-DF2": {"copies_by_their_bonds": {"N to 1 Al": 1}, "bonds_to_the_slab_Å": {"N–Al": "2.07"}, "mean_bader_charge_e": -0.08, "work_function_eV": 3.27, "largest_move_of_a_slab_atom_Å": 0.23, "the_last_copy's_wavenumbers_cm-1": "62 112 116 321 607 610 1206 1562 1575 3266 3376 3405", "structure_Å": "N 4.77 4.08 2.16"}}, {"copies": 5, "per_nm²": 4.1, "each_further_copy_eV": {"rev-vdW-DF2": -0.9, "r²SCAN+rVV10": -0.97, "optB88-vdW": -0.9, "RPBE": -0.5, "range": "0.47 eV, 57% of their mean size (0.07 eV without RPBE)", "signs": "agree"}, "mean_of_all_copies_eV": {"rev-vdW-DF2": -0.94, "r²SCAN+rVV10": -1.02, "optB88-vdW": -0.94, "RPBE": -0.55}, "in_rev-vdW-DF2": {"copies_by_their_bonds": {"N to 1 Al": 5}, "bonds_to_the_slab_Å": {"N–Al": "2.08"}, "to_the_nearest_other_copy_Å": "4.02", "mean_bader_charge_e": -0.18, "work_function_eV": 2.22, "largest_move_of_a_slab_atom_Å": 0.21, "the_last_copy's_wavenumbers_cm-1": "87 101 153 307 568 597 1149 1526 1559 3195 3296 3365", "structure_Å": "N 4.73 4.00 2.14; N 8.25 2.05 2.13; N 1.33 6.15 2.13; N 6.09 10.19 2.14; N -2.12 8.21 2.13"}}, {"copies": 7, "per_nm²": 5.8, "each_further_copy_eV": {"rev-vdW-DF2": -0.35, "r²SCAN+rVV10": -0.37, "optB88-vdW": -0.36, "RPBE": 0.17, "range": "0.54 eV, 173% of their mean size (0.02 eV without RPBE)", "signs": "differ, but only by RPBE's"}, "mean_of_all_copies_eV": {"rev-vdW-DF2": -0.77, "r²SCAN+rVV10": -0.83, "optB88-vdW": -0.78, "RPBE": -0.34}, "in_rev-vdW-DF2": {"copies_by_their_bonds": {"N to 1 Al": 7}, "bonds_to_the_slab_Å": {"N–Al": "2.09 to 2.13"}, "to_the_nearest_other_copy_Å": "3.13 to 3.21", "mean_bader_charge_e": -0.24, "work_function_eV": 2.31, "largest_move_of_a_slab_atom_Å": 0.17, "the_last_copy's_wavenumbers_cm-1": "86 157 222 258 560 565 1166 1533 1553 3161 3260 3288", "structure_Å": "N -2.27 7.80 2.14; N 7.94 1.70 2.14; N 1.10 6.11 2.16; N 4.85 3.85 2.16; N -0.74 2.47 2.13; N 2.52 0.52 2.13; N 4.20 6.97 2.14"}}, {"copies": 10, "per_nm²": 8.3, "each_further_copy_eV": {"rev-vdW-DF2": -0.13, "r²SCAN+rVV10": -0.13, "optB88-vdW": -0.16, "RPBE": 0.46, "range": "0.62 eV, 282% of their mean size (0.03 eV without RPBE)", "signs": "differ, but only by RPBE's"}, "mean_of_all_copies_eV": {"rev-vdW-DF2": -0.58, "r²SCAN+rVV10": -0.62, "optB88-vdW": -0.59, "RPBE": -0.1}, "in_rev-vdW-DF2": {"copies_by_their_bonds": {"N to 1 Al": 10}, "bonds_to_the_slab_Å": {"N–Al": "2.12 to 2.14"}, "to_the_nearest_other_copy_Å": "3.16", "mean_bader_charge_e": -0.29, "work_function_eV": 2.43, "largest_move_of_a_slab_atom_Å": 0.13, "the_last_copy's_wavenumbers_cm-1": "165 187 241 335 519 532 1128 1534 1570 3089 3146 3289", "structure_Å": "N -2.35 7.83 2.18; N 8.01 1.64 2.18; N 1.10 5.77 2.18; N 4.56 3.70 2.18; N -0.73 2.70 2.16; N 2.72 0.63 2.16; N 4.08 6.82 2.16; N 7.53 4.76 2.16; N 0.62 8.89 2.16; N 5.91 9.89 2.18"}}], "denser_layers": "With 11 copies PET-MAD's relaxations left no such layer: a copy rose out of contact with the slab (32 starts). DFT didn't try that count. So the last row is where the search ended, and a real layer may saturate before or after it.", "whether_the_methods_agree_on_further_copies": {"margin_eV": 0.05, "on_each_member's_sign": {"agree": 2, "disagree": 2}, "on_each_pair's_order": {"agree": 6, "disagree": 0}}, "at_equilibrium": {"about": "Which of these counts, or none, has the lowest free energy under 10 Pa of NH3 as an ideal gas. Every copy is given the last one's harmonic vibrations, or the nearest row's where that copy isn't bound as most are, with modes under 50 cm⁻¹ raised to that. The entropy of their arrangement is left out, so it's rough, and it says nothing of how fast the layer forms, or of whether it reacts instead.", "°C": [200, 300, 400], "copies": {"rev-vdW-DF2": [0, 0, 0], "r²SCAN+rVV10": [1, 0, 0], "optB88-vdW": [0, 0, 0], "RPBE": [0, 0, 0]}, "the_next_lowest_in_rev-vdW-DF2": ["1, at +0.01 eV a cell", "1, at +0.22 eV a cell", "1, at +0.44 eV a cell"]}, "run_times": ["a search for a fragment's layers with the learned potential PET-MAD (150 atoms): 2,104 s on 16 vCPUs (AMD EPYC).", "anneals by molecular dynamics, and relaxations with a learned potential, and not DFT, 4 runs (94 to 130 atoms): 103 to 151 s each on one shared H100.", "relaxations with a learned potential, and not DFT, 4 runs (94 to 130 atoms): 1 to 2 s each on one shared H100.", "rev-vdW-DF2 relaxation of a slab in our DFT code, 16 runs (90 to 130 atoms): 31 to 381 s each on 16 vCPUs (AMD EPYC, Intel Xeon).", "rev-vdW-DF2 single point on a slab in our DFT code, with a search for lower electronic states, 6 runs (90 to 130 atoms): 43 to 650 s each on 16 vCPUs (AMD EPYC, Intel Xeon).", "r²SCAN+rVV10 single point on a slab in our DFT code, with a search for lower electronic states, 5 runs (90 to 130 atoms): 135 to 688 s each on 16 vCPUs (AMD EPYC, Intel Xeon).", "optB88-vdW single point on a slab in our DFT code, with a search for lower electronic states, 5 runs (90 to 130 atoms): 32 to 224 s each on 16 vCPUs (AMD EPYC, Intel Xeon).", "RPBE single point on a slab in our DFT code, with a search for lower electronic states, 5 runs (90 to 130 atoms): 42 to 52 s each on 16 vCPUs (AMD EPYC, Intel Xeon).", "rev-vdW-DF2 force constants of an adsorbate by finite differences in our DFT code, 4 runs (94 to 130 atoms): 331 to 567 s each on 16 vCPUs (AMD EPYC, Intel Xeon)."]}